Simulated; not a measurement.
{"formula": "Ca2AgBiS4", "space_group": "Fmm2", "property": "Raman spectrum", "method": {"name": "harmonic modes at Γ, from force constants, Born charges and Raman tensors by perturbation theory in r²SCAN, with Placzek's formula for a powder's areas at 532 nm and 300 K, off resonance", "program": "The DFT code, with our own scripts for the modes, their symmetries and their areas", "known_error": "In our tests on 40 insulators, half of 110 measured Raman lines were met within 1.4%, and nine in ten within 7%; the line of largest area was the one that is measured strongest in 8 of 10 crystals (whose spectra we took from memory), and no efficiency was set against a measured one."}, "notes": ["Strongest means of largest area. Widths aren't calculated, and a narrow line may stand taller.", "Only a few kinds of bond are examined in naming a mode's motion, so it may also stretch others.", "The vibrations are calculated without spin–orbit coupling, which can shift them with such heavy atoms.", "Stability away from Γ wasn't calculated.", "The remaining notes are on the crystal's structure and ground state.", "The ground state's two gaps alone don't show whether spin–orbit coupling has inverted the bands.", "r²SCAN puts Cu's and Ag's filled d levels too high, so such a compound's gap is typically 0.6 to 1.1 eV too narrow, and can close.", "With spin–orbit coupling a gap in r²SCAN is usually too narrow, unless the bands are inverted, so it needn't be nearer the real one than the gap without."], "caution": "Some of these results are doubtful; see the notes after them.", "values": {"lines_allowed_by_symmetry": 21, "strongest_line_cm-1": 185, "strongest_line_percent_of_area": 20, "strongest_line_efficiency_1e-9_per_cm_per_sr": 52000, "total_efficiency_1e-9_per_cm_per_sr": 260000, "lines": [{"frequency_cm-1": 25, "symmetry": "B2", "area_percent_of_strongest": null, "kinetic_energy_and_motion": "Ag 77%; stretches Ag–S"}, {"frequency_cm-1": 44, "symmetry": "A1", "area_percent_of_strongest": null, "kinetic_energy_and_motion": "Ag 77%"}, {"frequency_cm-1": 46, "symmetry": "B1", "area_percent_of_strongest": null, "kinetic_energy_and_motion": "Ag 73%"}, {"frequency_cm-1": 75, "symmetry": "B1", "area_percent_of_strongest": 47, "kinetic_energy_and_motion": "Bi 47%, Ca 31%, S 21%"}, {"frequency_cm-1": 79, "symmetry": "A1", "area_percent_of_strongest": 35, "kinetic_energy_and_motion": "Bi 42%, Ca 35%, S 23%"}, {"frequency_cm-1": 106, "symmetry": "B2", "area_percent_of_strongest": 5, "kinetic_energy_and_motion": "Bi 55%, Ca 22%, S 21%"}, {"frequency_cm-1": 135, "symmetry": "B1", "area_percent_of_strongest": 82, "kinetic_energy_and_motion": "S 86%; stretches Bi–S and Ag–S"}, {"frequency_cm-1": 143, "symmetry": "A1", "area_percent_of_strongest": 84, "kinetic_energy_and_motion": "S 89%; stretches Ag–S"}, {"frequency_cm-1": 153, "symmetry": "A2", "area_percent_of_strongest": "<1", "kinetic_energy_and_motion": "Ca 69%, S 31%"}, {"frequency_cm-1": 154, "symmetry": "B2", "area_percent_of_strongest": 2, "kinetic_energy_and_motion": "Ca 65%, S 34%"}, {"frequency_cm-1": 164, "symmetry": "B1", "area_percent_of_strongest": 24, "kinetic_energy_and_motion": "S 61%, Ca 36%; stretches Ag–S"}, {"frequency_cm-1": 166, "symmetry": "B2", "area_percent_of_strongest": 9, "kinetic_energy_and_motion": "S 64%, Ca 35%; stretches Bi–S and Ag–S"}, {"frequency_cm-1": 179, "symmetry": "B1", "area_percent_of_strongest": 50, "kinetic_energy_and_motion": "Ca 60%, S 36%; stretches Bi–S"}, {"frequency_cm-1": 185, "symmetry": "A1", "area_percent_of_strongest": 100, "kinetic_energy_and_motion": "S 98%; stretches Bi–S"}, {"frequency_cm-1": 219, "symmetry": "A1", "area_percent_of_strongest": 64, "kinetic_energy_and_motion": "S 99%; stretches Bi–S and Ag–S"}, {"frequency_cm-1": 220, "symmetry": "A2", "area_percent_of_strongest": "<1", "kinetic_energy_and_motion": "S 98%"}, {"frequency_cm-1": 241, "symmetry": "B2", "area_percent_of_strongest": 1, "kinetic_energy_and_motion": "S 73%, Ca 27%"}, {"frequency_cm-1": 241, "symmetry": "B1", "area_percent_of_strongest": "<1", "kinetic_energy_and_motion": "S 60%, Ca 40%"}, {"frequency_cm-1": 242, "symmetry": "A1", "area_percent_of_strongest": 2, "kinetic_energy_and_motion": "S 60%, Ca 40%"}, {"frequency_cm-1": 256, "symmetry": "A2", "area_percent_of_strongest": "<1", "kinetic_energy_and_motion": "S 70%, Ca 30%"}, {"frequency_cm-1": 256, "symmetry": "B2", "area_percent_of_strongest": "<1", "kinetic_energy_and_motion": "S 70%, Ca 30%"}], "optical_modes_by_where_symmetry_allows_them": {"Raman": "3A2", "Raman and infrared": "6A1 + 6B1 + 6B2"}, "mean_electronic_permittivity": 9.13}, "structure": {"cell": {"a": 8.003, "b": 11.466, "c": 8.03}, "sites": [["Ag", "4a", 0, 0, 0], ["Ca", "8b", 0.25, 0.25, 0.2178], ["Bi", "4a", 0, 0, 0.4846], ["S", "8c", 0, 0.2459, 0.4687], ["S", "8d", 0.2394, 0, 0.7117]], "relaxed_in": "r²SCAN", "starting_structure": "a calculated one from the Alexandria database"}, "ground_state": {"method": "r²SCAN", "program": "dft", "energy_above_hull_meV_per_atom": 13, "magnetic_order": "none"}, "notes_on_the_results": {"notes": ["Its lines under 50 cm⁻¹ aren't counted among the strongest, in the shares or in the efficiencies. They lie close to the laser's own line, and their areas go nearly as the inverse square of an unsure frequency. As calculated, and in percent of the strongest line above 50 cm⁻¹, those areas are 24 at 25, 27 at 44 and 16 at 46 cm⁻¹.", "The line at 143 cm⁻¹ is 84% as strong as the strongest, so a small error could make them change places.", "In the vibration at 185 cm⁻¹, with the largest move of an atom taken as 0.1 Å, the first-order changes of length include −0.09 to +0.09 Å for Bi–S (2.65 to 3.02 Å long, and changing most at 2.65) and −0.07 to +0.05 Å for Ag–S (2.69 to 3.01 Å long, and changing most at 2.69).", "For the three strongest lines above 50 cm⁻¹, the sites with at least 15% of the kinetic energy are: S2 (75%) and S1 (22%) in the A1 line at 185 cm⁻¹; S2 (88%) in the A1 line at 143 cm⁻¹; S2 (84%) in the B1 line at 135 cm⁻¹. An element's sites are numbered in the structure's order.", "With a least direct gap of only 0.94 eV in r²SCAN, the Raman strengths are rough, and in our test a gap of 1.2 eV gave ZnO the wrong strongest line. They grow fast as a gap narrows, so any error in the gap shows in them, and a laser of 2.33 eV that is near the real gap, or above it, gives other strengths, by resonance.", "Polar modes are given at their transverse frequencies, with only the Raman area that is scattered within about 15 cm⁻¹ of those. Their longitudinal and oblique waves scatter at other frequencies, up to 302 cm⁻¹, and are left out of the lines, the total and the shares."]}, "run_times": {"this_property": ["r²SCAN DFPT Γ-point phonons, permittivity and Born charges with their ground state (8 atoms, 128 k-points, 9×9×9 k-mesh for the density and further k-points of its own for the field's response): 2.1 min on 16 vCPUs (AMD EPYC).", "r²SCAN DFPT Γ-point phonons with their ground state (8 atoms, 432 k-points): 50 s on 16 vCPUs (AMD EPYC).", "r²SCAN DFPT Raman tensors and χ⁽²⁾ with their ground state (8 atoms, 4×4×4 k-mesh, 11×11×11 k-mesh for the density and further k-points of its own for the field's response): 26 min on 16 vCPUs (Intel Xeon).", "Together these used 7.7 vCPU-hours."]}}